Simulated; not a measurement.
{"material": "amorphous SiO₂/largely crystalline HfO₂ with an oxide layer of 75% Ti and 25% Li", "family": "dipole layers between amorphous silica and largely crystalline hafnia", "design": {"dopant": "Li", "codopant": "Ti", "share": 75}, "added_cations_1e14_per_cm2": {"Li": 1.81, "Ti": 5.44}, "method": "Learned potentials made this structure. NEP89 quenched the two films, and PET-MAD relaxed them, and then, with every mass set to 25 u, melted the middle of the stack at 5000 K, held it at 3200 K for 4.5 ps, cooled it to 1400 K in 9 ps and then to 100 K, and relaxed it. r²SCAN at 500 eV (PAW, Γ point, dipole correction) then relaxed it for up to 12 steps, towards 0.12 eV/Å. Atoms tagged 0 stayed where the potentials put them, and those tagged 2 moved as one body. The undoped stacks' and crystalline oxides' values were calculated beforehand in the DFT code, with the same PAW files. A threshold shift is the vacuum step of a blank, which is the same stack with a layer of HfO₂, less this stack's.", "check_against_measurements": "This method missed its check: for six elements, differences between mean shifts were 0.32 V off, where 0.25 was allowed and predicting no change gives 0.44. That supports a large change's direction, and not its size. The other quantities are unchecked. No measured shift was compared for Li. Measured with Ti alone, in other stacks: about +0.25 V for 1 nm of its oxide (Maeng et al., Applied Physics Letters 96, 082905, 2010).", "limits": "There is no silicon channel, gate metal or fixed charge, and the layer was put at the interface by hand. The potentials have no explicit long-range electrostatics. PET-MAD's energies favour large dipoles more than r²SCAN's do, so it probably exaggerates differences between layers. The slab's free faces can set its gap. The melt's height is fixed by an assumed volume for each oxide, which the added thickness mostly repeats.", "note": "This is one small glass. Its step scatters from glass to glass by 0.6 to 1.2 V, depending on the layer, so only the mean of many is a prediction. A state's shares are as the DFT code divides it among the atoms, and another division would give other shares.", "zero_of_the_shifts": "The blank only adds HfO₂ to HfO₂, which should shift nothing, yet its vacuum step lies 0.26 ± 0.05 V from that of the stack with no layer, for an unknown cause. So the zero of these shifts is unsure by about that much, and those from the blank were mostly more negative than the measured ones.", "threshold_shift_of_all_cells_V": {"mean": -0.454, "standard_error": 0.077, "cells": 128, "mean_from_the_stack_with_no_layer": -0.189}, "r2SCAN": {"vacuum_step_hafnia_less_silica_eV": 0.422, "slab_gap_eV": 2.073, "highest_filled_state_shares": {"Si": 0.0, "O": 0.96, "Hf": 0.04, "Li": 0.0, "Ti": 0.0}, "lowest_empty_state_shares": {"Si": 0.02, "O": 0.2, "Hf": 0.0, "Li": 0.0, "Ti": 0.78}, "threshold_shift_V": -2.444, "largest_force_left_eV_per_angstrom": 0.112, "dopants": {"Li": {"effective_coordination_number": 2.62, "oxygen_bond_angstrom": 1.979, "share_of_its_oxygens_on_Si": 0.33, "share_of_its_oxygens_on_Hf": 1.0}, "Ti": {"effective_coordination_number": 4.01, "oxygen_bond_angstrom": 1.848, "share_of_its_oxygens_on_Si": 0.45, "share_of_its_oxygens_on_Hf": 0.55}}, "Si_O_Si_bridges": 38, "oxygens_on_one_Si": 20, "O_O_bonds": 0}, "structure_from_the_learned_potentials": {"cell_angstrom": [10.5, 10.5, 29.0], "elements": "Si O Si O Si O Si Si O O O Si O Si O O O Si O O O O Si O Si O O O O Si O O O O O O Si Si Si Si Si O O O O O Si O O O O O O O O O Si O O O Si Si O O O Si O Si O O Si Si O O Hf Hf O O Hf O Hf O O O O Hf Hf O Hf O Hf O O Hf O O O O O Hf O Hf O O O O Hf O O O O Hf O O Hf O O Hf Hf O O Hf O Hf Hf O Hf O O O Hf O O O Hf O O O O O O Hf Hf O O O O O O Li Ti Ti O Li O O O Ti O O Ti O O Ti Ti", "tags": "010100001111110111111101100110010010111010000111100000100001010011010010121221122121122112221112211121211111221211112211122212121221221222121222111111111111111111111", "positions_angstrom": [[3.743, 9.258, 7.506], [5.928, 2.909, 11.113], [0.996, 9.025, 6.664], [3.932, 1.364, 11.171], [5.669, 6.847, 7.672], [3.729, 0.395, 7.719], [1.188, 6.043, 6.345], [9.689, 3.949, 6.113], [7.7, 6.178, 18.972], [3.048, 6.572, 11.906], [0.885, 2.915, 14.362], [8.602, 0.226, 9.122], [1.291, 7.996, 10.67], [0.482, 3.511, 11.364], [6.398, 7.084, 9.097], [9.745, 1.269, 19.823], [7.604, 4.16, 12.705], [1.335, 4.234, 15.168], [0.078, 4.473, 10.134], [8.34, 9.079, 8.634], [5.291, 5.377, 12.246], [1.415, 2.31, 10.807], [3.985, 4.706, 6.466], [7.317, 10.325, 15.78], [6.327, 2.254, 17.905], [5.349, 4.508, 5.54], [6.988, 3.467, 7.374], [6.385, 9.948, 11.627], [1.961, 0.841, 12.939], [10.188, 5.199, 8.779], [9.614, 4.097, 7.741], [8.786, 10.481, 10.731], [8.946, 6.193, 9.063], [3.477, 3.138, 6.704], [1.318, 4.445, 12.364], [4.702, 2.614, 8.786], [6.054, 3.995, 12.395], [0.985, 7.206, 14.737], [4.473, 2.741, 10.363], [4.295, 1.884, 7.402], [8.446, 2.801, 13.047], [2.595, 9.152, 6.356], [4.532, 5.652, 7.716], [8.241, 4.316, 5.408], [0.747, 9.041, 8.275], [3.537, 3.925, 10.817], [2.0, 7.783, 12.113], [8.014, 7.938, 10.936], [0.786, 7.583, 13.162], [8.18, 1.117, 6.37], [0.695, 7.567, 5.998], [9.844, 1.242, 8.379], [0.072, 10.287, 6.176], [0.232, 5.026, 5.527], [1.917, 10.422, 10.299], [2.716, 5.594, 5.941], [6.854, 4.629, 6.222], [5.634, 1.477, 6.589], [7.288, 1.22, 8.78], [0.127, 8.216, 15.697], [9.772, 1.103, 6.728], [7.943, 9.396, 11.692], [5.046, 8.304, 7.169], [3.22, 8.6, 8.899], [9.686, 2.796, 12.035], [8.018, 7.565, 9.355], [6.85, 6.189, 6.732], [1.771, 9.026, 9.535], [0.929, 5.877, 7.956], [10.278, 2.436, 5.929], [2.239, 1.057, 11.39], [7.044, 1.832, 7.284], [7.157, 8.776, 18.658], [3.109, 3.166, 21.579], [4.809, 3.141, 15.544], [1.86, 6.658, 23.166], [5.964, 4.913, 23.59], [9.655, 9.682, 17.727], [3.47, 10.122, 19.266], [0.714, 4.909, 23.592], [1.861, 3.16, 23.166], [5.006, 7.28, 17.717], [8.359, 3.16, 21.58], [1.68, 0.448, 18.772], [6.556, 2.251, 16.239], [9.772, 8.408, 22.062], [7.111, 3.161, 23.166], [4.857, 0.172, 13.806], [3.66, 3.222, 19.462], [0.716, 8.409, 23.586], [4.523, 8.412, 22.061], [5.638, 10.162, 21.776], [2.425, 8.579, 18.165], [3.234, 4.775, 12.603], [4.275, 1.398, 19.967], [0.716, 1.411, 23.589], [8.358, 6.664, 21.579], [0.951, 1.13, 16.562], [8.755, 2.871, 14.618], [4.102, 6.471, 16.147], [3.157, 4.914, 23.538], [6.031, 9.044, 16.979], [0.386, 6.657, 21.776], [1.091, 3.823, 16.702], [1.374, 6.533, 19.481], [1.772, 3.349, 19.052], [8.446, 10.272, 19.472], [5.318, 5.005, 15.764], [0.388, 3.161, 21.775], [3.107, 10.16, 21.578], [9.879, 4.216, 19.404], [9.773, 4.909, 22.063], [2.6, 7.375, 14.976], [4.28, 5.055, 19.883], [0.384, 2.021, 18.319], [4.626, 10.214, 17.657], [8.408, 1.414, 23.537], [1.859, 10.159, 23.163], [1.111, 9.661, 17.081], [9.431, 8.488, 19.893], [4.384, 8.422, 19.992], [9.773, 1.411, 22.062], [5.965, 1.411, 23.591], [7.109, 6.661, 23.165], [8.846, 7.649, 18.081], [3.158, 8.411, 23.536], [3.285, 6.851, 19.273], [3.157, 1.412, 23.531], [2.836, 5.725, 17.523], [8.405, 4.912, 23.534], [4.523, 4.912, 22.062], [9.127, 2.331, 17.272], [8.408, 8.411, 23.538], [8.357, 10.162, 21.58], [0.882, 5.143, 18.25], [5.637, 3.161, 21.777], [3.108, 6.661, 21.579], [5.966, 8.414, 23.588], [9.655, 5.844, 17.431], [0.384, 10.16, 21.776], [7.903, 7.946, 16.26], [4.525, 1.411, 22.06], [7.111, 10.161, 23.167], [5.637, 6.663, 21.774], [4.709, 2.726, 17.733], [3.226, 1.993, 15.313], [3.058, 8.907, 12.636], [4.94, 8.293, 15.289], [6.963, 3.571, 18.57], [4.989, 6.863, 11.176], [5.719, 0.923, 12.464], [3.663, 9.267, 14.338], [5.131, 3.129, 13.473], [6.277, 7.234, 19.629], [9.638, 0.298, 15.031], [8.368, 9.122, 13.227], [2.931, 4.581, 14.719], [8.444, 1.551, 15.808], [0.566, 5.658, 14.938], [7.396, 1.536, 12.921], [8.409, 4.661, 18.44], [6.941, 0.94, 18.59], [2.32, 9.935, 15.335], [1.689, 1.332, 14.782], [8.671, 9.25, 15.065]]}, "structure_after_r2SCAN": {"cell_angstrom": [10.5, 10.5, 29.0], "elements": "Si O Si O Si O Si Si O O O Si O Si O O O Si O O O O Si O Si O O O O Si O O O O O O Si Si Si Si Si O O O O O Si O O O O O O O O O Si O O O Si Si O O O Si O Si O O Si Si O O Hf Hf O O Hf O Hf O O O O Hf Hf O Hf O Hf O O Hf O O O O O Hf O Hf O O O O Hf O O O O Hf O O Hf O O Hf Hf O O Hf O Hf Hf O Hf O O O Hf O O O Hf O O O O O O Hf Hf O O O O O O Li Ti Ti O Li O O O Ti O O Ti O O Ti Ti", "tags": "010100001111110111111101100110010010111010000111100000100001010011010010121221122121122112221112211121211111221211112211122212121221221222121222111111111111111111111", "positions_angstrom": [[3.743, 9.258, 7.506], [6.048, 2.952, 11.033], [0.996, 9.025, 6.664], [4.035, 1.436, 11.143], [5.669, 6.847, 7.672], [3.729, 0.395, 7.719], [1.188, 6.043, 6.345], [9.689, 3.949, 6.113], [8.127, 6.611, 19.023], [3.232, 6.764, 11.918], [1.078, 3.18, 14.344], [8.613, 0.227, 9.106], [1.372, 8.11, 10.729], [0.692, 3.604, 11.32], [6.398, 7.084, 9.097], [10.124, 1.758, 19.745], [7.824, 4.276, 12.421], [1.59, 4.479, 15.136], [0.137, 4.538, 10.132], [8.329, 9.084, 8.611], [5.509, 5.536, 12.004], [1.605, 2.433, 10.667], [3.985, 4.706, 6.466], [7.576, 10.619, 15.684], [6.644, 2.683, 17.758], [5.349, 4.508, 5.54], [6.988, 3.467, 7.374], [6.496, 10.022, 11.593], [2.011, 1.007, 12.855], [10.188, 5.199, 8.779], [9.614, 4.097, 7.741], [8.885, 10.492, 10.689], [8.946, 6.193, 9.063], [3.477, 3.138, 6.704], [1.559, 4.558, 12.272], [4.702, 2.614, 8.786], [6.253, 4.154, 12.219], [1.292, 7.485, 14.796], [4.556, 2.812, 10.353], [4.295, 1.884, 7.402], [8.64, 2.954, 12.924], [2.595, 9.152, 6.356], [4.532, 5.652, 7.716], [8.241, 4.316, 5.408], [0.747, 9.041, 8.275], [3.7, 4.054, 10.775], [2.191, 7.985, 12.136], [8.048, 7.969, 10.929], [1.014, 7.839, 13.231], [8.18, 1.117, 6.37], [0.695, 7.567, 5.998], [9.844, 1.242, 8.379], [0.072, 10.287, 6.176], [0.232, 5.026, 5.527], [1.986, 10.519, 10.222], [2.716, 5.594, 5.941], [6.854, 4.629, 6.222], [5.634, 1.477, 6.589], [7.288, 1.22, 8.78], [0.492, 8.5, 15.786], [9.772, 1.103, 6.728], [8.039, 9.442, 11.673], [5.046, 8.304, 7.169], [3.22, 8.6, 8.899], [9.942, 2.838, 12.007], [8.03, 7.574, 9.356], [6.85, 6.189, 6.732], [1.789, 9.086, 9.536], [0.929, 5.877, 7.956], [10.278, 2.436, 5.929], [2.346, 1.152, 11.315], [7.044, 1.832, 7.284], [7.521, 9.225, 18.645], [3.508, 3.743, 21.519], [5.034, 3.453, 15.457], [2.259, 7.235, 23.106], [6.362, 5.49, 23.53], [9.978, 10.115, 17.666], [3.837, 10.648, 19.228], [1.113, 5.486, 23.532], [2.26, 3.737, 23.106], [5.347, 7.672, 17.677], [8.757, 3.737, 21.52], [2.044, 0.912, 18.664], [6.799, 2.542, 16.103], [10.171, 8.985, 22.002], [7.509, 3.738, 23.106], [5.05, 0.435, 13.732], [4.049, 3.759, 19.411], [1.115, 8.986, 23.526], [4.922, 8.989, 22.001], [6.036, 10.739, 21.716], [2.774, 9.014, 18.179], [3.464, 4.948, 12.553], [4.656, 1.93, 19.898], [1.115, 1.988, 23.529], [8.756, 7.24, 21.519], [1.246, 1.45, 16.454], [8.914, 3.152, 14.481], [4.472, 6.828, 16.107], [3.556, 5.491, 23.478], [6.338, 9.397, 16.991], [0.785, 7.234, 21.716], [1.38, 4.093, 16.681], [1.746, 6.88, 19.452], [2.183, 3.778, 18.979], [8.808, 10.795, 19.409], [5.577, 5.333, 15.584], [0.787, 3.738, 21.715], [3.506, 10.737, 21.518], [10.268, 4.445, 19.123], [10.172, 5.486, 22.003], [2.922, 7.642, 14.94], [4.7, 5.592, 19.828], [0.736, 2.474, 18.205], [4.983, 10.65, 17.6], [8.806, 1.991, 23.477], [2.258, 10.736, 23.103], [1.442, 10.037, 17.072], [9.833, 9.02, 19.854], [4.751, 8.95, 19.929], [10.172, 1.988, 22.002], [6.364, 1.988, 23.531], [7.508, 7.238, 23.105], [9.223, 8.113, 18.105], [3.557, 8.988, 23.476], [3.653, 7.346, 19.242], [3.556, 1.989, 23.471], [3.197, 6.106, 17.467], [8.803, 5.489, 23.474], [4.922, 5.489, 22.002], [9.448, 2.535, 17.115], [8.807, 8.988, 23.478], [8.756, 10.739, 21.52], [1.276, 5.552, 18.167], [6.036, 3.738, 21.717], [3.507, 7.238, 21.519], [6.365, 8.99, 23.528], [10.03, 6.315, 17.416], [0.783, 10.737, 21.716], [8.231, 8.293, 16.279], [4.924, 1.988, 22.0], [7.51, 10.738, 23.107], [6.036, 7.24, 21.714], [5.026, 3.182, 17.637], [3.486, 2.255, 15.151], [3.253, 9.14, 12.566], [5.248, 8.637, 15.25], [7.321, 4.062, 18.248], [5.118, 7.04, 11.036], [5.918, 1.074, 12.358], [3.913, 9.505, 14.283], [5.343, 3.406, 13.379], [6.78, 7.646, 19.842], [9.893, 0.552, 14.901], [8.528, 9.247, 13.185], [3.164, 4.794, 14.642], [8.701, 1.819, 15.697], [0.867, 5.933, 14.978], [7.588, 1.685, 12.818], [8.776, 5.126, 18.343], [7.271, 1.438, 18.55], [2.603, 10.206, 15.28], [1.916, 1.591, 14.697], [8.907, 9.524, 15.004]]}, "run_times": ["melt and quench of 2 cells with the learned potential PET-MAD, 64 runs (165 atoms): 2,270 to 5,485 s each on 4 vCPUs (AMD EPYC, Intel Xeon).", "r²SCAN relaxation, 128 runs (165 atoms): 124 to 843 s each on 16 vCPUs (AMD EPYC, Intel Xeon).", "HSE06 single point, 4 runs (165 atoms): 485 to 1,230 s each on 16 vCPUs (AMD EPYC, Intel Xeon)."]}